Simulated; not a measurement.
{"formula": "LiScO2", "space_group": "I4_1/amd", "property": "band gap under pressure", "method": {"name": "r²SCAN, from cells of slightly less and more volume with the shape and atoms relaxed, at 0 K", "program": "dft", "known_error": "In our tests of r²SCAN on nine mostly stiff crystals without moments, the gap's dE/d ln V was on average 1.0 eV from the measured one and its dE/dP 7 meV per GPa, though a soft crystal's error per GPa can be many times that."}, "notes": ["The remaining notes are on the crystal's structure and ground state.", "The gap in r²SCAN is typically 20 to 30% too narrow, by our tests."], "caution": "Some of these results are doubtful; see the notes after them.", "structure": {"origin_choice": 2, "cell": {"a": 4.18, "c": 9.277}, "sites": [["Li", "4a", 0, 0.75, 0.125], ["Sc", "4b", 0, 0.25, 0.375], ["O", "8e", 0, 0.25, 0.1461]], "relaxed_in": "r²SCAN", "starting_structure": "a calculated one from the Materials Project"}, "values": {"gap_slope_with_pressure_meV_per_GPa": -8.4, "gap_slope_with_log_volume_eV": 0.96, "least_direct_gap_slope_with_log_volume_eV": 1.33, "hydrostatic_bulk_modulus_GPa": 114}, "ground_state": {"method": "r²SCAN", "program": "dft", "energy_above_hull_meV_per_atom": 0, "band_gap_eV": 4.52, "magnetic_order": "none"}, "notes_on_the_results": {"notes": ["With 2% less and more volume (steps of 0.02 in ln V), and the shape and atoms relaxed, the pressure changes by +2.39 and −2.17 GPa, which is a bulk modulus of 114 GPa. Each 1% of volume changes a by 0.10% and c by 0.79%.", "The r²SCAN gap changes by −20 meV when squeezed and by +19 meV when stretched, so dE/d ln V is 0.96 eV and dE/dP is −8.4 meV per GPa.", "The least direct gap changes by −29 meV when squeezed and by +25 meV when stretched, so its dE/d ln V is 1.33 eV and its dE/dP is −11.7 meV per GPa.", "A slope of under 1 eV in the volume is within the method's error, so even its sign is unsure.", "The remaining notes are on the crystal's structure and ground state.", "Learned potentials relaxed some other structures of this formula and put them higher, and DFT didn't calculate them, so one may still be lower."]}, "run_times": {"this_property": ["r²SCAN relaxation in a fixed cell, 5 runs (8 atoms, 512 k-points): from 8 s (1 step) to 13 s (3 steps) on 4 vCPUs (AMD EPYC), summing to 54 s.", "r²SCAN single point with band energies, 3 runs (8 atoms, 128 k-points): from 6 s to 7 s (both of those: bands at 49 k-points) on 4 vCPUs (AMD EPYC), summing to 19 s.", "Together these used 4.9 vCPU-minutes."]}}